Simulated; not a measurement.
{"formula": "Cr2SnTe4", "space_group": "Fd-3m", "property": "magnetic ground state among collinear orders", "method": {"name": "r²SCAN+rVV10", "program": "dft", "known_error": "On metals of V to Ni other than oxides and halides in our tests, it told rightly whether a magnet has a net moment or is an antiferromagnet in 82 of 96, made strong magnets' net moments 14% too large on average, and gave moments to 13 of 22 that have no magnetic order. Its competing phases and elements may have used any of our builds. Put on one zero, their energies agreed within 0.13 meV per atom in nine of ten, but about one magnetic run in fifty ended in another state."}, "notes": ["The moments are spins alone, and a site's is that within a sphere whose radius is about 0.4 of its atom's shortest bond.", "The values with spin–orbit coupling rest on a further run, with no atom moved and the spins started along c. All the others leave it out.", "The polarisation is averaged over about 0.1 eV.", "Moments that are too large can reverse the polarisation's sign, as they do in iron.", "In our tests, without rVV10, r²SCAN made most magnetic metals' net moments too large, a few by over half. A weak moment can be several times too large, and even a large one may not be real."], "caution": "Some of these results are doubtful; see the notes after them.", "values": {"magnetic_order": "ferromagnetic", "kind_of_order_is_decided_in_this_method": true, "net_moment_μB_per_formula_unit": 6.38, "magnetisation_T": 0.36, "site_moments_μB": {"Cr": 3.39, "Te": -0.16}, "spin_polarisation_at_fermi_level_percent": 47, "with_spin_orbit": {"sizes_of_spin_moments_μB": {"Cr": 3.38, "Te": 0.17}, "net_spin_moment_μB_per_formula_unit": 6.3}, "without_it_on_the_same_k_points": {"sizes_of_spin_moments_μB": {"Cr": 3.37, "Te": 0.17}, "net_spin_moment_μB_per_formula_unit": 6.24}, "list_of_orders": [{"order": "parallel spins", "energy_meV_per_magnetic_atom": 0}, {"order": "spins opposed in 1/4 of the Cr–Cr pairs at 4.19 Å and half at 7.26 Å", "energy_meV_per_magnetic_atom": 30}, {"order": "spins opposed in 1/3 of the Cr–Cr pairs at 4.19 Å and 2/3 at 7.26 Å", "energy_meV_per_magnetic_atom": 43}, {"order": "spins opposed in 2/3 of the Cr–Cr pairs at 4.19 Å and 2/3 at 7.26 Å", "energy_meV_per_magnetic_atom": 54}]}, "structure": {"origin_choice": 2, "cell": {"a": 11.86}, "sites": [["Cr", "16c", 0, 0, 0], ["Sn", "8b", 0.375, 0.375, 0.375], ["Te", "32e", 0.233, 0.233, 0.233]], "relaxed_in": "r²SCAN+rVV10", "starting_structure": "a calculated one from the Alexandria database"}, "ground_state": {"method": "r²SCAN+rVV10", "program": "dft", "energy_above_hull_meV_per_atom": 92}, "notes_on_the_results": {"notes": ["By their coarse meshes of k-points, the list's energies can be several meV off.", "This is the lowest state found from five collinear starts. The list's distances and energies, per Cr, are from rougher runs with fewer k-points, on the structure relaxed from parallel spins. With the two compared states relaxed and with the full k-points, the best other state lies 25 meV per Cr higher. The list leaves out further states, from +93 up.", "It isn't a half-metal: the minority spin has a gap of 0.62 eV, but the Fermi level lies 0.22 eV below it."]}}